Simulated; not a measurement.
{"formula": "Tb2CdGe2", "space_group": "P4/mbm", "property": "optical response and colour of a metal", "method": {"name": "r²SCAN", "program": "our DFT code", "known_error": "In our tests on 21 metals, its reflectance near 633 nm missed the measured one by 4 percentage points in the median, but by 19 to 28 in copper, TiN and AuAl₂, and in an earlier test by 38 in VN."}, "notes": ["The spectrum is that of independent particles, without local fields or spin–orbit coupling. The free electrons' damping isn't calculated, but taken as 0.1 eV. The transitions between bands are smeared by 0.1 eV, and their lifetimes, which would smooth peaks and dips, are left out.", "A reflectance is a flat surface's at normal incidence, and the colour is that of its mirror reflection in daylight. They and ε are means over polarisations. The film is free-standing and has that mean ε, and the sunlight is AM1.5G. The sphere is far smaller than the wavelength, and a value for a range is a mean over photon energy. The dip is the lowest clear local minimum from 390 to 750 nm, and its place is only rough.", "The 4f electrons of Tb are held in the core, so every transition from or to them is missing.", "The lowest plasmon is taken as the first energy at which ε₁ rises through zero with an ε₂ under 2, or under 5 if that zero is sharp. The strongest peak of energy loss can lie far higher. Over 8 eV ε₁ often grazes zero, so the plasmon can be many eV wide, and another zero could have counted. Its energy hasn't been tested against measurement.", "The remaining notes are on the crystal's structure and ground state.", "Tb is calculated as trivalent, with its 4f electrons held in the core, so their moment and levels are left out. Its PAW file is pslibrary's, regenerated with an added f projector that was set by agreement with VASP."], "structure": {"cell": {"a": 7.303, "c": 4.2}, "sites": [["Tb", "4g", 0.1788, 0.6788, 0], ["Cd", "2b", 0, 0, 0.5], ["Ge", "4h", 0.3791, 0.8791, 0.5]], "relaxed_in": "r²SCAN", "starting_structure": "a calculated one from the Open Quantum Materials Database"}, "values": {"unscreened_plasma_energy_of_free_electrons_eV": 2.94, "least_unscreened_plasma_energy_over_polarisations_eV": 2.71, "polarisation_of_plasmon_and_onset": "along c", "lowest_plasmon_eV": 14.75, "interband_onset_eV": null, "reflectance_percent": {"450 nm": 49, "550 nm": 51, "633 nm": 47, "650 nm": 46}, "permittivity_at_633_nm": {"ε1": 13, "ε2": 18}, "dip_in_reflectance": {"wavelength_nm": 700, "reflectance_percent": 44}, "interband_ε2": {"0.5 eV": 23, "0.75 eV": 20, "1 eV": 18, "1.25 eV": 19, "1.5 eV": 19, "2 eV": 19, "3 eV": 21, "5 eV": 8.2}, "colour_CIELAB": {"L*": 76, "a*": -2, "b*": 0, "C*": 2}, "sunlight_absorbed_by_an_opaque_piece_percent": 51, "daylight_through_a_10_nm_film_percent": 21, "width_of_hyperbolic_range_eV": 0.0, "absorption_of_a_small_sphere_in_water_um2_per_um3": {"400 to 700 nm": 11, "700 to 1350 nm": 4.9}, "mean_interband_ε2_from_800_to_2500_nm": 19}, "ground_state": {"method": "r²SCAN", "program": "our DFT code", "energy_above_hull_meV_per_atom": 0, "magnetic_order_without_4f_moments": "none"}, "notes_on_the_results": {"notes": ["The free electrons' plasma energy is 2.94 eV (2.7 across c and 3.4 along c). The plasmon is given for light polarised along c, where the crystal conducts best. That polarisation's ε₁ first rises through zero at 0.89 eV, but with an ε₂ of 11 that is too damped to count as a plasmon. The lowest zero that is sharp, or has little loss, is the plasmon at 14.75 eV.", "Up to 8 eV, the mean ε₂ of the transitions between bands has a local peak of 22 at 2.2 eV. For light polarised along c, the ε₂ of the transitions between bands is already over 1 at 0.3 eV, the lowest energy that is looked at, so no onset is given. A clear window, in which it stays under 1 just above the plasmon, is looked for only where the plasmon lies under 5 eV.", "The absorption of a small sphere of it in water has no strong, clear peak between 0.5 and 5 eV, but rises to 67 μm² per μm³ by 5 eV. The sphere's plasmon needs ε₁ near −3.5 and a small ε₂.", "From 3.08 eV to 4.59 eV, ε₁ is negative for one polarisation and positive for another, and that is the widest of several such stretches. But to count as hyperbolic it has to be larger in size than ε₂ in both, and no such range is 0.05 eV wide. Within that stretch it comes nearest at 3.92 eV, where ε is −5.9 + 15i across c and 4.4 + 11i along c."]}, "run_times": {"this_property": ["Our DFT code, r²SCAN single point with independent-particle optics (10 atoms, 250 k-points, 84 empty bands): 30 min on 4 vCPUs (AMD EPYC)."]}}